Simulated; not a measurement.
{"formula": "BiAuCl4", "space_group": "C2/c", "property": "one free layer's structure and bands, and the energy to peel it off the crystal", "method": {"name": "r²SCAN+rVV10, with HSE06 for the gap that is marked so", "program": "dft", "known_error": "In our tests its exfoliation energies lay within the wide scatter of measurements for three crystals and 35% under the one measurement for a fourth, the gaps of 11 monolayers were on average a fifth narrower than tunnelling spectra give on a substrate (which itself narrows them), and the ionisation energies of three dichalcogenides were within 0.15 eV of the usual values on a substrate, so that with the narrow gaps their affinities came out 0.4 to 0.6 eV too large, while wide-gap BN's ionisation energy was 1.5 eV too small. Those tests were all without HSE06."}, "notes": ["Energies are for each Å² that the layer has in the crystal.", "Here k is in the reciprocal vectors of the layer's cell.", "The layer's other figures leave out spin–orbit coupling.", "The shortest contact between the crystal's layers is Cl–Cl.", "The layer was relaxed with about 14 Å of vacuum between its images, keeping its symmetry, and wasn't tested for distortions or unstable vibrations. Its cell is converged to about 0.3% by its stress, with any steps made between relaxations in fixed cells.", "The space group and the ground state are the bulk crystal's, as are the sizes of the errors in the later notes, though their warnings about the method hold for the layer too.", "The remaining notes are on the crystal's structure and ground state.", "Without spin–orbit coupling, the gap in r²SCAN+rVV10 of a compound of Pb, Bi or Po can be far wider than the real one, as it is in PbTe and Bi₂Te₃.", "With spin–orbit coupling a gap in r²SCAN+rVV10 is usually too narrow, so it needn't be nearer the real one than the gap without."], "caution": "Some of these results are doubtful; see the notes after them.", "values": {"exfoliation_energy_meV_per_Å2": 15.8, "exfoliation_energy_meV_per_atom": 58, "layer_band_gap_eV": 3.24, "layer_gap_is_direct": null, "layer_least_direct_gap_eV": 3.29, "layer_least_direct_gap_at": "a point near k = (0.36, 0.06)", "layer_band_gap_hse06_eV": 3.9, "layer_band_gap_with_spin_orbit_eV": 2.13, "layer_ionisation_energy_eV": 7.21, "layer_electron_affinity_eV": 3.97, "layer_magnetic_order": "none", "layer_thickness_between_outermost_nuclei_Å": 6.32, "layer_strain_when_freed_percent": {"least": -5.0, "greatest": 0.5}, "layer_spacing_in_the_crystal_Å": 7.65, "shortest_contact_between_layers_Å": 3.41}, "structure": {"free_layer": {"layer_group_in_its_standard_setting": "p112/a", "cell": {"a": 6.335, "b": 7.045, "gamma": 109.27}, "columns": ["element", "x", "y", "height_Å"], "atoms": [["Bi", 0.0, 0.25, -1.074], ["Bi", 0.0, 0.75, 1.074], ["Au", 0.5, 0.75, -2.938], ["Au", 0.5, 0.25, 2.938], ["Cl", 0.2667, 0.4275, -3.16], ["Cl", 0.7333, 0.0725, -3.16], ["Cl", 0.2499, 0.001, -0.86], ["Cl", 0.7501, 0.499, -0.86], ["Cl", 0.2499, 0.501, 0.86], ["Cl", 0.7501, 0.999, 0.86], ["Cl", 0.2667, 0.9275, 3.16], ["Cl", 0.7333, 0.5725, 3.16]], "relaxed_in": "r²SCAN+rVV10"}, "bulk_crystal": {"cell": {"a": 7.9, "b": 15.299, "c": 7.417, "beta": 131.09}, "sites": [["Bi", "4e", 0, 0.0589, 0.25], ["Au", "4e", 0, 0.6828, 0.25], ["Cl", "8f", 0.2558, 0.0587, 0.7363], ["Cl", "8f", 0.2411, 0.1954, 0.2935]], "relaxed_in": "r²SCAN+rVV10", "starting_structure": "a calculated one from the Alexandria database"}}, "ground_state": {"method": "r²SCAN+rVV10", "program": "dft", "energy_above_hull_meV_per_atom": 82, "magnetic_order": "none"}, "notes_on_the_results": {"notes": ["The layer's gap comes out indirect, with its valence top at a point near k = (0.25, 0.17) and its conduction bottom at k = (0.5, 0), but by under 0.1 eV, too little for the method to settle.", "In HSE06, by the DFT code, at the same positions and without spin–orbit coupling, the layer's gap is 3.90 eV, direct or nearly so. The crystal's gap in HSE06 is 3.47 eV.", "In the DFT code's r²SCAN+rVV10, the layer's gap is 2.13 eV with spin–orbit coupling and 3.24 eV without.", "The remaining notes are on the crystal's structure and ground state.", "The crystal's relaxation moved far from the starting structure."]}, "run_times": {"this_property": ["r²SCAN+rVV10 single point, 6 runs (12 atoms): from 11 s to 27 s (both of those: 48 k-points) on 4 vCPUs (Intel Xeon), summing to 1.7 min.", "r²SCAN+rVV10 relaxation in a fixed cell, 8 runs (12 atoms, 12 k-points, cell with vacuum): from 11 s (4 steps) to 26 s (8 steps) on 16 vCPUs (Intel Xeon), summing to 2.0 min.", "r²SCAN+rVV10 single point with band energies, 8 runs (12 atoms, cell with vacuum): from 11 s (16 k-points, bands at 22 k-points) to 35 s (12 k-points, bands at 68 k-points) on 16 vCPUs (Intel Xeon), summing to 3.3 min.", "HSE06 single point with band energies (12 atoms, 9 k-points, bands at 5 k-points, cell with vacuum): 34 s on 32 vCPUs (Intel Xeon).", "HSE06 single point with band energies (12 atoms, 36 k-points, bands at 3 k-points): 27 s on 16 vCPUs (Intel Xeon).", "r²SCAN+rVV10+SOC single point with band energies, 2 runs (12 atoms, 9 k-points, cell with vacuum): 16 s (with a search for the band edges over many further k-points) and 35 s (bands at 16 k-points) on 16 vCPUs (Intel Xeon).", "Together these used 2.2 vCPU-hours."]}}